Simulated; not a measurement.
{"formula": "RbBaFe2Cl8", "space_group": "C2/m", "property": "relaxed structure and formation energy", "method": {"name": "r²SCAN+U+rVV10 (U = 2.5 eV on Fe)", "program": "dft", "known_error": "On oxides and halides with a U in our tests, it missed measured formation enthalpies by 0.03 eV per atom and volumes by 2% on average. Its competing phases and elements may have used any of our builds. Put on one zero, their energies agreed within 0.13 meV per atom in nine of ten, but about one magnetic run in fifty ended in another state."}, "notes": ["A learned potential took the relaxation's first steps, and DFT finished it. No distortion of lower symmetry was looked for, except any that an order of spins or orbitals brings, so the crystal may be unstable against one.", "The hull is built from a list of measured and predicted phases of these elements, in the same method. Most of those were relaxed by a learned potential and then loosely by DFT, which in a few left the potential's cell as it was.", "The energies of the metals with a U, and of O₂, F₂ and Cl₂, each have a shift that is fitted to measured formation enthalpies.", "The states at the Fermi level are averaged over about 0.1 eV.", "A label such as Cl1 counts that element's sites, in the structure's order.", "The formation energy is relative to bcc Rb, bcc Ba, Fe's fitted energy and Cl₂'s fitted energy.", "Our list of phases has no other structure of this formula, so none was compared.", "r²SCAN+U+rVV10 can choose the wrong magnetic order, or give one to a crystal that really has none."], "caution": "Some of these results are doubtful; see the notes after them.", "structure": {"cell": {"a": 9.822, "b": 7.043, "c": 10.502, "beta": 93.11}, "sites": [["Rb", "2a", 0, 0, 0], ["Ba", "2c", 0, 0, 0.5], ["Fe", "4i", 0.4272, 0, 0.7489], ["Cl", "4i", 0.3174, 0, 0.5503], ["Cl", "4i", 0.3259, 0, 0.9325], ["Cl", "8j", 0.0666, 0.2447, 0.7414]], "relaxed_in": "r²SCAN+U+rVV10 (U = 2.5 eV on Fe)", "before_relaxation": {"source": "a calculated one from the Alexandria database", "space_group": "C2/m", "cell": {"a": 10.938, "b": 7.519, "c": 10.578, "beta": 93.43}, "sites": [["Rb", "2a", 0, 0, 0], ["Ba", "2c", 0, 0, 0.5], ["Fe", "4i", 0.3926, 0, 0.7367], ["Cl", "4i", 0.2849, 0, 0.5472], ["Cl", "4i", 0.2974, 0, 0.9146], ["Cl", "8j", 0.0132, 0.2531, 0.7348]]}}, "values": {"formation_energy_eV_per_atom": -1.689, "energy_above_hull_meV_per_atom": 105, "band_gap_eV": 0.0, "states_at_fermi_level_per_eV_per_atom": 0.72, "unenhanced_sommerfeld_coefficient_mJ_per_K2_per_mol_of_atoms": 1.71, "density_g_per_cm3": 2.83, "volume_Å3_per_atom": 30.22, "magnetic_order": "ferromagnetic", "kind_of_order_is_decided_in_this_method": false, "net_moment_μB_per_formula_unit": 9.0, "dimensions_of_bonding": 3, "is_polar": false, "nearest_neighbours_Å": {"Fe–Cl": 2.22, "Ba–Cl": 3.11, "Rb–Cl": 3.31}, "neighbours": {"Rb": "10 Cl (4 at 3.31, 2 at 3.32 and 4 at 3.96 Å)", "Ba": "10 Cl (4 at 3.11, 2 at 3.13 and 4 at 4.00 Å)", "Fe": "4 Cl (1 at 2.22, 2 at 2.26 and 1 at 2.30 Å) [FeCl₄ tetrahedron, angles 103 to 125°]", "Cl1": "1 Fe at 2.30 Å and 3 Ba (1 at 3.13 and 2 at 4.00 Å)", "Cl2": "1 Fe at 2.22 Å and 3 Rb (1 at 3.32 and 2 at 3.96 Å)", "Cl3": "1 Fe at 2.26 Å, 1 Ba at 3.11 Å and 1 Rb at 3.31 Å"}, "lowest_mixture_of_other_formulas": [{"formula": "Rb3Fe2Cl9", "space_group": "P-3m1", "share_of_atoms": 0.389, "formation_energy_eV_per_atom": -1.632, "structure_is_from": "our own calculations"}, {"formula": "BaCl2", "space_group": "Pnma", "share_of_atoms": 0.25, "formation_energy_eV_per_atom": -2.955, "structure_is_from": "the Materials Project"}, {"formula": "FeCl2", "space_group": "C2/m", "share_of_atoms": 0.25, "formation_energy_eV_per_atom": -1.217, "structure_is_from": "the Materials Project"}, {"formula": "FeCl3", "space_group": "R-3", "share_of_atoms": 0.111, "formation_energy_eV_per_atom": -1.054, "structure_is_from": "the Materials Project"}], "energy_above_that_mixture_meV_per_atom": 105}, "notes_on_the_results": {"notes": ["The crystal's relaxation moved far from the starting structure.", "Through its 10 Cl, Ba shares edges with 6 Ba and 4 Fe, and corners with 2 Fe. Through its 4 Cl, Fe shares edges with 2 Ba, and a corner with 1 Ba. That count leaves out Rb.", "The magnetic order is undecided, since the lowest states are too close to rank with confidence.", "Occupations of the d shells' natural orbitals, out of 1 for each spin, with U = 2.5 eV on Fe: Fe, majority 1.00 × 4, 0.99 and minority 0.59, 0.16, 0.15, 0.13, 0.07.", "The electrons with a U may settle in several states, and this is the lowest that a search found in this cell.", "Its Fermi level lies about 0.1 eV above a gap of about 1.4 eV, with 1 electron between them for every 12 atoms, and less than 0.1 eV below a gap of about 1.5 eV, with 1 hole between them for every 12 atoms.", "The crystal comes out as a metal with its U, which suits insulators: a U favours moments, and an order of charges or orbitals that would open a gap can be missed."]}, "run_times": {"relaxation_and_ground_state": ["The learned potential PET-OMat, first guess at the structure, which DFT may not use (12 atoms): 15 s on 4 vCPUs (AMD EPYC).", "r²SCAN+U+rVV10 single point, 6 runs (12 atoms): from 18 s (18 k-points, spin-polarised, light settings) to 39 s (24 k-points, spin-polarised) on 4 vCPUs (Intel Xeon), summing to 2.7 min.", "r²SCAN+U+rVV10 single point, 24 runs (spin-polarised): from 9 s (24 atoms, 24 k-points, light settings) to 96 s (24 atoms, 128 k-points) on 16 vCPUs, summing to 9.7 min.", "r²SCAN+U+rVV10 search for the lowest filling of the orbitals, 2 runs (12 atoms, 9 k-points, spin-polarised, light settings): 40 s to 5.1 min each on 4 vCPUs (Intel Xeon).", "r²SCAN+U+rVV10 relaxation, 2 runs (12 atoms, spin-polarised): 21 s (108 k-points, 2 steps) and 52 s (96 k-points, 8 steps) on 16 vCPUs (Intel Xeon).", "r²SCAN+U+rVV10 single point with band energies, 2 runs (12 atoms, 256 k-points, spin-polarised): 31 s (bands at 5 k-points) and 67 s (bands at 202 k-points) on 16 vCPUs (Intel Xeon).", "Together these used 3.9 vCPU-hours."]}}